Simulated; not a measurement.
{"formula": "ZnBeSe2", "space_group": "Pna2_1", "property": "orbital make-up of the electronic states", "method": {"name": "r²SCAN, with Löwdin's projections of the states", "program": "our DFT code", "known_error": "In our tests on 61 crystals, our DFT code and VASP agreed within 0.05 eV on a centre and 1 point on a share nine times in ten, but another choice of orbitals often changes a share by 10 to 60% of itself, and typically moves a centre by 0.1 eV, or by 0.3 for an early metal's d and 0.7 for a metal's p."}, "notes": ["Our DFT code projects the states on free atoms' orbitals, made orthogonal by Löwdin's method, and our own script averages over energy, so counts and shares are approximate.", "A shell's centre is the mean energy of the middle 80% of its filled states, over all its element's atoms, and its marks are the means around their 10% and 90% points. Its count includes its share of the bonds, so a formally empty shell has one too.", "In our tests against measurement (in arXiv:1505.05245 and arXiv:2007.11150), r²SCAN put the d states of Zn and Cd 1.6 to 3.2 eV too high.", "Energies are from the valence-band top, and states are counted down to −17 eV. A shell may have gaps between its marks, so its centre is a mean and needn't be a level. Weight in a distant band can pull a mark far out, and the centre too.", "The shares of the highest filled and the lowest empty state are means over any states that are degenerate with them. Those within 0.3 eV can differ, since a flatter band nearby can outweigh that state.", "These states are calculated without spin–orbit coupling, which would split Se 4p.", "The remaining notes are on the crystal's structure and ground state.", "The gap in r²SCAN is typically 20 to 30% too narrow, by our tests."], "caution": "Some of these results are doubtful; see the notes after them.", "values": {"filled_shells": {"Zn 3d": {"electrons_per_atom": 10.0, "centre_eV": -6.41, "lower_mark_eV": -6.6, "upper_mark_eV": -5.9}, "Se 4p": {"electrons_per_atom": 4.8, "centre_eV": -2.63, "lower_mark_eV": -5.2, "upper_mark_eV": -0.9}}, "shares_within_0.3_eV_of_the_valence_band_top_percent": {"Se 4p": 92, "Zn 3d": 4, "the rest": 5}, "shares_within_0.3_eV_of_the_conduction_band_bottom_percent": {"Se 4p": 9, "the rest": 91}, "shares_of_the_highest_filled_state_percent": {"Se 4p": 93, "Zn 3d": 4, "the rest": 3}, "shares_of_the_lowest_empty_state_percent": {"Se 4p": 6, "the rest": 94}}, "structure": {"cell": {"a": 6.584, "b": 7.651, "c": 6.283}, "sites": [["Zn", "4a", 0.0872, 0.1239, 0], ["Be", "4a", 0.0776, 0.6255, 0.0015], ["Se", "4a", 0.0683, 0.6108, 0.6435], ["Se", "4a", 0.0976, 0.1392, 0.6108]], "relaxed_in": "r²SCAN", "starting_structure": "a calculated one from the Alexandria database"}, "ground_state": {"method": "r²SCAN", "program": "our DFT code", "energy_above_hull_meV_per_atom": 13, "magnetic_order": "none"}, "notes_on_the_results": {"notes": ["The rest of the states lies in shells that aren't named, such as most elements' outer s, or in no orbital, as between the atoms. At the conduction-band bottom it is so large that the named shells are a poor description. Most metals' empty p shells aren't projected on, so their neighbours' counts and shares take in part of that weight."]}, "run_times": {"this_property": ["Our DFT code, r²SCAN single point with density of states (16 atoms, 4×4×4 k-mesh, 648-point k-mesh for the density of states): 50 s on 16 vCPUs (AMD EPYC)."]}}